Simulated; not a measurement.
{"material": "Pm-3m ScAl₃(111) on I4₁/amd Sn(100)", "family": "joints between two conductors", "design": {"substrate": "Sn", "film": "ScAl3", "fit": 1}, "method": "One abrupt interface between two stoichiometric slabs in vacuum, at 0 K, with the film strained to the substrate. Indices are on the axes of each space group's standard setting. Each crystal was relaxed beforehand in r²SCAN+rVV10 in VASP. The learned potential PET-MAD ranked its faces and endings, and with D3 chose the arrangement, and but for magnetic metals and some other magnets set the film's thinning and inner displacements and each slab's far face, which DFT holds as they are. r²SCAN+rVV10 in our DFT code (PAW, 480 eV, dipole correction) relaxed up to 6 Å on each side of the interface, and the same atoms of each slab alone, for up to three pairs of endings. The values are those of the pair with the highest work of separation less the cost of its two cuts, which is the potential's less what the bare slabs gain in DFT.", "check_against_measurements": {"summary": "The works were compared with published values for 30 pairs. The 6 pairs of solid elements, whose values rest on estimated surface energies, were 0.27 J/m² off (root mean square), but the 24 of a metal on a carbide, nitride or boride, mostly measured as liquid drops and then raised by 28% (the median by which the solid metals' calculated surface energies exceed their liquids' measured surface tensions), were 1.3 J/m² too high on average, and their differences hardly beat predicting none (1.15 against 1.26 J/m²). The work functions of 41 faces, nearly all of elements, were 0.31 eV off, and 0.11 eV too low on average. Works between other compounds, and the distance, are unchecked. About a fifth of the library was added after this comparison: most of its magnets, ordered alloys and semimetals, every crystal of over 24 atoms, and those with Pr, Nd or a noble gas.", "properties": {"work of separation": {"bar": "missed, with an error in a change of 1.18 J/m², against a bar of 0.45 and 1.44 for predicting no change", "least_change_taken_as_resolved": "1.45 J/m²"}, "contact potential": {"bar": "missed, with an error in a change of 0.41 eV, against a bar of 0.30 and 0.82 for predicting no change", "least_change_taken_as_resolved": "0.45 eV"}}}, "warnings": ["Nothing tests whether the two crystals would react, or whether this interface could be grown. Other faces, endings or oxygen contents can give very different values."], "substrate": {"formula": "Sn", "space_group": "I4_1/amd", "lattice_lengths_A": [5.836, 5.836, 3.185], "face": "(100)", "cells_in_the_ending": 1, "outer_planes_before_relaxing": "Sn₂, Sn₂ at 2.9 Å", "bare_work_function_eV": 4.1}, "film": {"formula": "ScAl3", "space_group": "Pm-3m", "lattice_lengths_A": [4.079, 4.079, 4.079], "face": "(111)", "cells_in_the_ending": 1, "outer_planes_before_relaxing": "ScAl₃, ScAl₃ at 2.4 Å", "note": "The lattice lengths are the unstrained crystal's, and the bare levels the strained film's.", "bare_work_function_eV": 4.38}, "fit": "2 cells of ScAl₃(111) on 3 of Sn(100), with [10-1] along [010], in 55.8 Å² and 64 atoms; the film is strained by +1.2% and −4.4% in the plane and +0.8% along its normal", "values": {"work_of_separation_J_per_m2": 1.64, "shortest_distance_across_A": 2.83, "contact_potential_eV": 0.27}, "standard_errors": {}, "definitions": {"work_of_separation_J_per_m2": "The energy to part the interface into two relaxed slabs, with the film still strained.", "shortest_distance_across_A": "The shortest distance between an atom of the substrate and one of the film.", "contact_potential_eV": "The film's work function less the substrate's, on the bare faces that join."}, "search": ["the learned potential PET-MAD, with D3's dispersion, relaxed 32 placings, and has a work of separation of 1.72 J/m² for this one", "Sn ends, before relaxing and in one cell of its face, in Sn₂, Sn₂ at 2.9 Å", "ScAl₃ ends, before relaxing and in one cell of its face, in ScAl₃, ScAl₃ at 2.4 Å"], "other_endings": [], "bonding": "shortest distance across 2.83 Å (Al–Sn, the film's atom first); contacts within 1.17 times their covalent radii and 0.7 Å of both atoms' shortest: Al–Sn 10.8 per nm² at 2.83–2.91 Å, Sc–Sn 10.8 per nm² at 3.10–3.35 Å", "structure": {"cell_A": [[0.0, 5.836, 0.0], [-9.556, 0.0, 0.0], [0.0, 0.0, 34.56]], "symbols": "Sn Sn Sn Sn Sn Sn Sn Sn Sn Sn Sn Sn Sn Sn Sn Sn Sn Sn Sn Sn Sn Sn Sn Sn Sc Al Al Al Sc Al Al Al Sc Al Al Al Sc Al Al Al Sc Al Al Al Sc Al Al Al Sc Al Al Al Sc Al Al Al Sc Al Al Al Sc Al Al Al", "substrate_atoms": 24, "positions_from_the_learned_potential_A": [[-3.62, 2.92, 6.89], [-6.81, 0.0, 6.92], [-5.42, 5.84, 9.64], [-4.95, 2.92, 9.62], [-3.92, 2.92, 12.53], [-6.41, 5.83, 12.56], [-5.56, 5.78, 15.49], [-4.69, 2.8, 15.47], [-0.44, 2.92, 6.89], [-3.62, 0.0, 6.92], [-2.24, 5.84, 9.64], [-1.76, 2.92, 9.62], [-0.73, 2.91, 12.56], [-3.21, 0.0, 12.57], [-2.4, 5.69, 15.5], [-1.56, 2.83, 15.48], [-6.81, 2.92, 6.89], [-0.44, 0.0, 6.92], [-8.61, 5.84, 9.64], [-8.13, 2.92, 9.62], [-7.09, 2.91, 12.52], [-0.04, 5.83, 12.56], [-8.83, 0.22, 15.48], [-7.82, 3.13, 15.46], [-2.84, 4.04, 27.57], [-5.21, 2.54, 27.65], [-2.82, 1.12, 27.67], [-5.21, 5.53, 27.65], [-5.98, 4.04, 25.18], [-3.6, 5.51, 25.24], [-5.98, 1.12, 25.24], [-3.6, 2.56, 25.24], [-4.37, 1.12, 22.85], [-1.98, 2.58, 22.85], [-4.38, 4.04, 22.85], [-1.98, 5.5, 22.85], [-2.77, 4.04, 20.5], [-5.14, 2.58, 20.47], [-2.75, 1.12, 20.47], [-5.16, 5.5, 20.47], [-5.92, 4.04, 18.07], [-3.55, 5.57, 18.13], [-5.93, 1.12, 18.11], [-3.54, 2.55, 18.11], [-7.62, 1.12, 27.57], [-0.43, 5.46, 27.65], [-7.6, 4.04, 27.67], [-0.43, 2.62, 27.65], [-1.2, 1.12, 25.18], [-8.37, 2.59, 25.24], [-1.2, 4.03, 25.24], [-8.37, 5.48, 25.24], [-9.15, 4.04, 22.85], [-6.76, 5.5, 22.85], [-9.15, 1.12, 22.85], [-6.76, 2.58, 22.85], [-7.54, 1.12, 20.51], [-0.37, 5.51, 20.48], [-7.53, 4.03, 20.48], [-0.38, 2.58, 20.47], [-1.12, 1.11, 18.06], [-8.32, 2.63, 18.18], [-1.13, 4.03, 18.09], [-8.34, 5.43, 18.18]], "relaxed_positions_A": [[-3.62, 2.92, 6.89], [-6.81, 0.0, 6.92], [-5.42, 5.84, 9.64], [-4.95, 2.92, 9.62], [-3.92, 2.96, 12.55], [-6.41, 5.82, 12.6], [-5.6, 5.81, 15.49], [-4.66, 2.88, 15.47], [-0.44, 2.92, 6.89], [-3.62, 0.0, 6.92], [-2.24, 5.84, 9.64], [-1.76, 2.92, 9.62], [-0.72, 2.92, 12.57], [-3.21, 0.04, 12.56], [-2.45, 5.77, 15.48], [-1.53, 2.87, 15.48], [-6.81, 2.92, 6.89], [-0.44, 0.0, 6.92], [-8.61, 5.84, 9.64], [-8.13, 2.92, 9.62], [-7.08, 2.91, 12.56], [-0.06, 5.84, 12.58], [-8.84, 0.17, 15.48], [-7.84, 3.08, 15.46], [-2.84, 3.98, 27.61], [-5.21, 2.48, 27.69], [-2.82, 1.06, 27.71], [-5.21, 5.48, 27.69], [-5.98, 3.98, 25.22], [-3.59, 5.45, 25.28], [-5.98, 1.06, 25.28], [-3.59, 2.51, 25.28], [-4.37, 1.06, 22.89], [-1.98, 2.53, 22.89], [-4.37, 3.98, 22.89], [-1.98, 5.44, 22.89], [-2.77, 3.98, 20.51], [-5.15, 2.53, 20.5], [-2.76, 1.06, 20.5], [-5.17, 5.44, 20.5], [-5.94, 3.99, 18.07], [-3.56, 5.51, 18.15], [-5.95, 1.06, 18.14], [-3.57, 2.49, 18.14], [-7.62, 1.06, 27.61], [-0.43, 5.4, 27.69], [-7.59, 3.98, 27.71], [-0.43, 2.56, 27.69], [-1.2, 1.06, 25.22], [-8.37, 2.54, 25.28], [-1.2, 3.98, 25.28], [-8.37, 5.43, 25.28], [-9.15, 3.98, 22.89], [-6.76, 5.44, 22.89], [-9.15, 1.06, 22.89], [-6.76, 2.52, 22.89], [-7.55, 1.06, 20.53], [-0.38, 5.45, 20.51], [-7.53, 3.97, 20.52], [-0.39, 2.52, 20.5], [-1.14, 1.06, 18.06], [-8.33, 2.58, 18.21], [-1.15, 3.97, 18.13], [-8.36, 5.39, 18.2]], "largest_force_eV_per_A": 0.012}, "run_times": ["structure search with the learned potential PET-MAD and D3 (64 atoms): 90 s on 16 vCPUs (AMD EPYC).", "r²SCAN+rVV10 relaxation of a slab in our DFT code, 3 runs (24 to 64 atoms): 32 to 87 s each on 16 vCPUs (AMD EPYC).", "r²SCAN+rVV10 single point of a slab in our DFT code, 3 runs (24 to 64 atoms): 18 to 70 s each on 16 vCPUs (AMD EPYC, Intel Xeon)."]}